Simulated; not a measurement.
{"formula": "ScAlO3", "space_group": "Pnma", "property": "refractive index and optical absorption", "method": {"name": "r²SCAN by independent particles, moved to HSE06's gap, without excitons, local fields, phonons or spin–orbit coupling", "program": "dft", "known_error": "In our tests on 54 crystals with direct gaps over 1.2 eV, it missed the refractive index measured below the gap by 3% on average, while Abbe numbers were about a quarter too high, and absorption near the edge was often only half the measured."}, "notes": ["The onsets share the error of HSE06's gap. In our tests on 19 crystals other than halides to which it gave over 6 eV, HSE06 missed the measured gap, mostly an edge of absorption, by 0.65 eV on average, and was usually too narrow.", "The remaining notes are on the crystal's structure and ground state.", "The gap in r²SCAN is typically 20 to 30% too narrow, by our tests."], "structure": {"cell": {"a": 5.223, "b": 7.211, "c": 4.928}, "sites": [["Sc", "4c", 0.0695, 0.25, 0.4783], ["Al", "4a", 0, 0, 0], ["O", "4c", 0.4555, 0.25, 0.6208], ["O", "8d", 0.1948, 0.5617, 0.6916]], "relaxed_in": "r²SCAN", "starting_structure": "a measured one from the Crystallography Open Database"}, "values": {"refractive_index_at_long_wavelengths": 1.94, "electronic_permittivity": 3.75, "refractive_index_at_589_nm": 1.96, "refractive_index_at_589_nm_by_polarisation": {"along a": 1.97, "along b": 1.93, "along c": 1.98}, "birefringence_at_long_wavelengths": 0.045, "birefringence_at_589_nm": 0.049, "abbe_number": 51, "onset_of_direct_absorption_at_1_per_μm_eV": 6.9, "onset_above_band_gap_eV": 0.33, "onset_of_direct_absorption_at_10_per_μm_eV": 7.09, "direct_absorption_at_589_nm_per_μm": 0, "efficiency_of_an_ideal_solar_cell_0.5_μm_thick_by_direct_absorption_percent": 0.0}, "ground_state": {"method": "r²SCAN", "program": "dft", "energy_above_hull_meV_per_atom": 14, "magnetic_order": "none"}, "notes_on_the_results": {"notes": ["Every transition is moved up by 1.38 eV, which makes the least direct gap 6.74 eV, as in HSE06. The band gap in HSE06 is 6.57 eV, and without phonons nothing is absorbed between the two.", "The transition across r²SCAN's least direct gap, at Γ, is forbidden or nearly so: its Kane energy 2|p|²/m is under 0.01 eV. The first transition at that point whose mean Kane energy is 1 eV or more lies 0.94 eV higher.", "Some polarisation reaches 1 per μm at 6.88 eV, and at 7.02 eV all of them do, a spread of 0.14 eV. By axis, it is first reached at 6.88 eV along a, 7.02 eV along b and 6.95 eV along c.", "Up to 14 eV, the mean ε₂, smoothed, has peaks of 6.3 at 8.1 eV and 6.4 at 9.4 eV."]}, "run_times": {"this_property": ["HSE06 single point with band energies (20 atoms, 36 k-points, bands at 4 k-points): 62 s on 16 vCPUs (Intel Xeon).", "r²SCAN single point with independent-particle optics, 2 runs (20 atoms, 96 k-points): 17 s (1 k-point for the optics, 53 empty bands) and 2.7 min (67 empty bands) on 4 vCPUs (AMD EPYC).", "Together these used 29 vCPU-minutes."]}}